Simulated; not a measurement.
{"formula": "SrCu2O4", "space_group": "I4_1/a", "property": "vacancy", "of": {"defect": "Sr vacancy", "charge": 0}, "method": {"name": "r²SCAN supercell, relaxed in a fixed cell", "program": "dft", "known_error": "In 25 pure metals the vacancy's energy was 0.3 eV from the measured one on average and up to 1.1 eV off, and five vacancies other than O's in compounds with a gap were 0.2 to 1.1 eV too low; no alloy or metallic compound was checked, and of magnetic compounds only two oxides, whose O vacancies were 0.3 and 0.9 eV too high."}, "notes": ["It is in a supercell of 84 atoms that repeats every 10.5 Å.", "In the compound the chemical potential of Sr is at most its element's, and wherever it is lower, the vacancy costs less by as much.", "Only the neutral defect was calculated, though in a crystal with a gap a charged one may cost less.", "The remaining notes are on the crystal's structure and ground state.", "In our tests on oxides and fluorides of Cu or Ag that is beyond divalent, the gap in r²SCAN was typically 45 to 65% narrower than HSE06's, which may itself be too wide."], "caution": "Some of these results are doubtful; see the notes after them.", "structure": {"origin_choice": 2, "cell": {"a": 5.954, "c": 9.464}, "sites": [["Sr", "4a", 0, 0.25, 0.125], ["Cu", "8d", 0, 0, 0.5], ["O", "16f", 0.1426, 0.0103, 0.3283]], "relaxed_in": "r²SCAN", "starting_structure": "a calculated one, made by putting other elements into a structure from the Materials Project or the Crystallography Open Database and relaxing it with the learned potential PET-OMat"}, "values": {"formation_energy_with_its_atom_put_in_its_element_eV": 10.26, "the_same_with_no_atom_moved_eV": 10.67, "element_as": "fcc Sr (space group Fm-3m, ferromagnetic in r²SCAN, unlike the real metal; the moments lower that metal by about 8 meV per Sr atom)", "change_of_net_moment_muB": 2.0}, "ground_state": {"method": "r²SCAN", "program": "dft", "energy_above_hull_meV_per_atom": 0, "magnetic_order": "none"}, "notes_on_the_results": {"notes": ["Relaxing moves the nearest atoms: 8 O by 0.06 to 0.20 Å outwards.", "The crystal's gap in r²SCAN is 1.02 eV, and the vacancy leaves 2.0 empty states about 0.2 eV above the valence band. Its filled levels lie up to about 0.2 eV above the valence band.", "Many real oxides, nitrides and halides trap a hole on one or two anions beside a cation's vacancy, and a functional without exact exchange tends to spread it. So such a vacancy's empty levels may lie much deeper in the gap, and nothing here shows that it is a shallow acceptor.", "A learned potential (PET-OMat) gave DFT its first guess, and found no other low minimum by pushing the atoms around this vacancy. Four further starting structures for DFT had a new bond between two of the vacancy's anions. Those gave no clearly lower form. Also relaxed: the same site from a starting structure with bonded anions, 0.45 eV higher (its largest move is O's 1.14 Å and its shortest new contact is O–O at 1.37 Å); the same site from a starting structure with bonded anions, 0.86 eV higher (its largest move is O's 1.68 Å and its shortest new contact is O–O at 1.39 Å); the same site from a starting structure with bonded anions, 1.36 eV higher (its largest move is O's 0.99 Å and its shortest new contact is O–O at 1.38 Å)."]}, "run_times": {"this_property": ["The learned potential PET-OMat, relaxations of a supercell with a vacancy (83 atoms, 1 defect position): 61 s on 16 vCPUs (Intel Xeon).", "r²SCAN relaxation in a fixed cell, 8 runs (8 k-points): from 31 s (84 atoms, 5 steps) to 89 s (83 atoms, 10 steps) on 16 vCPUs (AMD EPYC), summing to 8.2 min.", "r²SCAN single point, 16 runs (83 atoms, spin-polarised): from 52 s (8 k-points) to 3.0 min (3×3×3 k-mesh) on 16 vCPUs (AMD EPYC), summing to 19 min.", "r²SCAN single point, 2 runs (14 atoms): 9 s (48 k-points) and 18 s (162 k-points) on 4 vCPUs (AMD EPYC).", "Together these used 7.6 vCPU-hours.", "Its runs, timed or not, include those on the perfect crystal, but not any shared ones behind its element's energy."]}}